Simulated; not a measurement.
{"formula": "Cu7Au3Ga4", "space_group": "C2/m", "property": "plasma frequency and Fermi velocity", "method": {"name": "r²SCAN", "program": "The DFT code and BoltzTraP2 26.3.1", "known_error": "In our tests on 28 metals, its plasma frequencies missed the measured ones by 13% in the median and were mostly too high, most of all in the magnets Fe and FeSn, at 1.7 and 2.6 times the measured."}, "notes": ["BoltzTraP2 interpolated the bands from 6351 irreducible k-points. The sums over the Fermi surface are at 300 K, without spin–orbit coupling. The plasma frequency is Drude's, unscreened. All electrons are taken to have one mean free path λ, which isn't calculated. Correlations that make electrons heavier are left out."], "values": {"plasma_frequency_eV": 6.75, "rms_fermi_velocity_1e5_m_per_s": 9.51, "resistivity_times_mean_free_path_1e-16_ohm_m2": 10.5, "lowest_plasma_frequency_eV": 6.34, "highest_plasma_frequency_eV": 7.39, "resistivity_times_mean_free_path_along_best_axis_1e-16_ohm_m2": 9.21, "resistivity_times_mean_free_path_along_worst_axis_1e-16_ohm_m2": 11.8}, "structure": {"cell": {"a": 12.295, "b": 4.071, "c": 9.821, "beta": 127.1}, "sites": [["Cu", "2a", 0, 0, 0], ["Cu", "4i", 0.1819, 0, 0.9234], ["Cu", "4i", 0.3412, 0, 0.5068], ["Cu", "4i", 0.4418, 0, 0.0877], ["Au", "2c", 0, 0, 0.5], ["Au", "4i", 0.2927, 0, 0.7416], ["Ga", "4i", 0.0754, 0, 0.2945], ["Ga", "4i", 0.3509, 0, 0.2558]], "relaxed_in": "r²SCAN", "starting_structure": "a calculated one from the Alexandria database"}, "ground_state": {"method": "r²SCAN", "program": "dft", "energy_above_hull_meV_per_atom": 58, "magnetic_order": "none"}, "notes_on_the_results": {"notes": ["The plasma frequency is 7.39 eV along b, 6.48 at 16° from a and 6.34 at 16° from the normal to the ab plane, with a root mean square of 6.75. On their own k-mesh, these sums have 0.27 states per eV and atom at the Fermi level.", "The resistivity times λ is 9.21 × 10⁻¹⁶ Ω m² along b, 11.0 along a and 11.8 normal to the ab plane, with a harmonic mean of 10.5."]}, "run_times": {"this_property": ["r²SCAN single point with band energies, 20 runs (14 atoms, 225 k-points): from 26 s (bands at 112 k-points) to 88 s (bands at 320 k-points) on 16 vCPUs (Intel Xeon), summing to 18 min.", "BoltzTraP2, band interpolation and Boltzmann transport, 4 runs (14 atoms, 7 bands): from 15 s (814 irreducible k-points) to 29 s (2,254 irreducible k-points) on 4 vCPUs (AMD EPYC), summing to 79 s.", "BoltzTraP2, band interpolation and Boltzmann transport (14 atoms, 7 bands, 6,351 irreducible k-points): 1.9 min on 32 vCPUs (AMD EPYC).", "Together these used 6.0 vCPU-hours."]}}